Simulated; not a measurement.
{"formula": "YIr2Al5", "space_group": "Immm", "property": "relaxed structure and formation energy", "method": {"name": "r²SCAN", "program": "dft", "known_error": "On alloys and other crystals with few anions or none in our tests, it missed measured formation enthalpies by 0.05 eV per atom and volumes by 1.5% on average. Its competing phases and elements may have used any of our builds. Put on one zero, their energies agreed within 0.13 meV per atom in nine of ten, but about one magnetic run in fifty ended in another state."}, "notes": ["The values with spin–orbit coupling rest on a further run, with no atom moved. All the others leave it out.", "The hull is built from a list of measured and predicted phases of these elements, in the same method. Most of those were relaxed by a learned potential and then loosely by DFT, which in a few left the potential's cell as it was.", "In our tests the cohesive energies of 22 transition metals missed by 0.4 eV per atom on average, and a compound carries its elements' errors in proportion.", "The states at the Fermi level are averaged over about 0.1 eV.", "A label such as Al1 counts that element's sites, in the structure's order.", "The formation energy is relative to hcp Y (ferromagnetic in r²SCAN, unlike the real metal; the moments lower that metal by about 40 meV per Y atom), fcc Ir and fcc Al.", "Our list of phases has no other structure of this formula, so none was compared."], "values": {"formation_energy_eV_per_atom": -0.813, "energy_above_hull_meV_per_atom": 140, "cohesive_energy_eV_per_atom": 5.35, "band_gap_eV": 0.0, "states_at_fermi_level_per_eV_per_atom": 0.43, "unenhanced_sommerfeld_coefficient_mJ_per_K2_per_mol_of_atoms": 1.02, "density_g_per_cm3": 7.15, "volume_Å3_per_atom": 17.66, "magnetic_order": "none", "formation_energy_with_spin_orbit_eV_per_atom": -0.805, "band_gap_with_spin_orbit_eV": 0.0, "states_at_fermi_level_with_spin_orbit_per_eV_per_atom": 0.42, "dimensions_of_bonding": 3, "is_polar": false, "nearest_neighbours_Å": {"Ir–Al": 2.41, "Y–Ir": 3.14}, "neighbours": {"Y": "4 Ir at 3.14 Å and 14 Al (8 at 3.39, 4 at 3.61 and 2 at 3.69 Å)", "Ir": "7 Al (1 at 2.41, 2 at 2.48 and 4 at 2.57 Å) and 2 Y at 3.14 Å", "Al1": "2 Ir at 2.41 Å (180° apart), 8 Al at 2.85 Å and 2 Y at 3.69 Å", "Al2": "3 Ir (1 at 2.48 and 2 at 2.57 Å), 6 Al at 2.78 to 3.04 Å and 3 Y (2 at 3.39 and 1 at 3.61 Å)"}, "shortest_distances_of_other_pairs_Å": {"Y–Y": 3.94, "Ir–Ir": 3.94}, "lowest_mixture_of_other_formulas": [{"formula": "Y2Ir3Al9", "space_group": "Cmcm", "share_of_atoms": 0.875, "formation_energy_eV_per_atom": -0.941, "structure_is_from": "the Materials Project"}, {"formula": "IrAl", "space_group": "Pm-3m", "share_of_atoms": 0.125, "formation_energy_eV_per_atom": -1.037, "structure_is_from": "the Materials Project"}], "energy_above_that_mixture_meV_per_atom": 140}, "structure": {"cell": {"a": 3.943, "b": 7.383, "c": 9.705}, "sites": [["Y", "2a", 0, 0, 0], ["Ir", "4j", 0.5, 0, 0.2522], ["Al", "2d", 0.5, 0, 0.5], ["Al", "8l", 0, 0.1884, 0.3435]], "relaxed_in": "r²SCAN", "before_relaxation": {"source": "a guess, made by putting other elements into a known structure and scaling its cell", "space_group": "Immm", "cell": {"a": 4.044, "b": 7.174, "c": 9.846}, "sites": [["Y", "2a", 0, 0, 0], ["Ir", "4j", 0.5, 0, 0.2638], ["Al", "2d", 0.5, 0, 0.5], ["Al", "8l", 0, 0.1878, 0.3375]]}}, "notes_on_the_results": {"notes": ["DFT reaches this structure both by itself and after a learned potential has taken the relaxation's first steps. No distortion of lower symmetry was looked for, except any that an order of spins or orbitals brings, so the crystal may be unstable against one.", "No lower state came from starting with parallel or opposed spins."]}, "run_times": {"relaxation_and_ground_state": ["The learned potential PET-MAD, first guess at the structure, which DFT may not use (8 atoms): 13 s on 4 vCPUs (AMD EPYC).", "r²SCAN single point, 8 runs (8 atoms): from 8 s (72 k-points, spin-polarised) to 18 s (288 k-points, spin-polarised, light settings) on 4 vCPUs (AMD EPYC), summing to 1.7 min.", "r²SCAN single point, 4 runs (16 atoms, 144 k-points, spin-polarised, light settings): 9 to 12 s each on 16 vCPUs (AMD EPYC), summing to 41 s.", "r²SCAN relaxation, 2 runs (8 atoms): 9 s (640 k-points, 5 steps) and 10 s (288 k-points, 8 steps) on 16 vCPUs (AMD EPYC).", "r²SCAN relaxation (8 atoms, 135 k-points, 5 steps): 14 s on 4 vCPUs (AMD EPYC).", "r²SCAN single point with band energies (8 atoms, 320 k-points, bands at 286 k-points): 7 s on 16 vCPUs (AMD EPYC).", "r²SCAN single point with density of states (8 atoms, 135 k-points, 1,080-point k-mesh for the density of states): 17 s on 4 vCPUs (AMD EPYC).", "r²SCAN+SOC single point with density of states (8 atoms, 135 k-points, 1,080-point k-mesh for the density of states): 15 s on 16 vCPUs (AMD EPYC).", "Together these used 32 vCPU-minutes."]}}